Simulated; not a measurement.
{"material": "amorphous Sc₀.₈Al₀.₂O₁.₅ on Ge", "family": "amorphous insulators on silicon, germanium and other cubic channels", "design": {"channel": "Ge", "host": "Sc", "guest": "Al", "share": 0.2, "nitrogen": 0}, "what": "one cell of amorphous Sc₀.₈Al₀.₂O₁.₅", "formula": "Al9Sc35O66", "method": "Quenched from the melt with the learned potential PET-MAD, which also gave the vibrations, and relaxed with its cell in r²SCAN (our DFT code). The gap with vibrations is from one snapshot, so its difference from the gap at rest is noisy. A gap is at Γ. It passes over one filled level for every 20 anions, and up to as many empty ones that are spread over fewer than ten atoms. Our DFT code is version 0.2.0, and VASP is version 6.6.1, in our patched build r10. PET-MAD gives forces in two ways, as the gradient of its energy and by a quicker direct prediction, which needn't agree with it. This cell was quenched with the gradient, and the glasses in the method's own check against measurements with the direct forces. The optical permittivity is from r²SCAN in VASP.", "check_against_measurements": {"summary": "This method failed its check, against internal photoemission from one group on 12 channels and photoemission from seven groups on silicon. Between channels, a change in the insulator's conduction edge over the channel's valence edge was 0.68 eV off (root mean square), where 0.5 was allowed and predicting no change gives 0.70. A change of insulator was 0.69 eV off for electrons, against 0.64, and 0.87 for holes, against 0.92. Without silica, both were about twice as far off as predicting no change. Against internal photoemission, the conduction edges of insulators other than silica lay 0.5 eV too low on silicon, on average, and 0.5 eV too high on germanium. Barriers for holes were 0.7 eV too high on average, and Al₂O₃'s and HfO₂'s on silicon 0.9 to 2.3 eV too high. Nine of the alloy channels weren't compared, SiGe among them. The channel's gap, which the barrier for electrons subtracts, is unchecked, as are the density, the permittivity and the bonds.", "properties": {}}, "caveats": ["By our own rule, a cell is partly crystallised if its cations' strongest Bragg peak is over half a perfect crystal's. Glassy ones have 0.15 to 0.4 of it, and some lie between.", "The hybrid's gaps of these glasses can miss those of real films by about 2 eV either way. Silica's is 9.9 eV against a measured 8.9 (Afanas'ev and Stesmans, 2000)."], "quench_ps": 14.4, "partly_crystallised": false, "density_g_cm3": 3.42, "optical_permittivity_zz": 3.78, "gap_ev": {"r2scan": 4.371, "hse06": 5.598, "dielectric_dependent_pbe0": 6.51, "dielectric_dependent_pbe0_with_vibrations": 6.082}, "cations": {"Al": {"anions_around": 4.222, "median_bond_angstrom": 1.778}, "Sc": {"anions_around": 5.857, "median_bond_angstrom": 2.104}}, "largest_force_left_ev_angstrom": 0.014, "structure_from_learned_potential": {"lattice_angstrom": [[11.188, 0.0, 0.0], [0.0, 11.188, 0.0], [0.0, 0.0, 11.188]], "sites_fractional": [["O", 0.2801, 0.4907, 0.3145], ["O", 0.9132, 0.7983, 0.3963], ["O", 0.6372, 0.3607, 0.0139], ["Sc", 0.4745, 0.2998, 0.0352], ["O", 0.072, 0.0175, 0.7787], ["Al", 0.803, 0.0397, 0.6169], ["O", 0.3548, 0.9387, 0.2945], ["O", 0.7815, 0.2096, 0.1739], ["O", 0.9066, 0.7141, 0.6725], ["Sc", 0.9143, 0.8538, 0.0212], ["O", 0.9429, 0.9633, 0.583], ["Al", 0.9952, 0.7329, 0.2698], ["O", 0.9968, 0.085, 0.3721], ["O", 0.0382, 0.7736, 0.9119], ["Sc", 0.9514, 0.467, 0.3628], ["O", 0.4608, 0.7349, 0.6754], ["Al", 0.3414, 0.2542, 0.7479], ["Sc", 0.8257, 0.1519, 0.3468], ["Sc", 0.757, 0.4857, 0.9596], ["Sc", 0.3388, 0.0944, 0.5407], ["Sc", 0.8548, 0.3171, 0.7201], ["O", 0.147, 0.7664, 0.4903], ["O", 0.6526, 0.606, 0.577], ["Sc", 0.6747, 0.3647, 0.1989], ["O", 0.0955, 0.378, 0.0559], ["O", 0.4527, 0.2315, 0.6341], ["O", 0.6689, 0.7949, 0.3861], ["O", 0.2786, 0.8902, 0.001], ["O", 0.7312, 0.8739, 0.033], ["O", 0.8721, 0.1412, 0.7159], ["O", 0.9942, 0.3057, 0.285], ["Sc", 0.2201, 0.2347, 0.0764], ["O", 0.5152, 0.2617, 0.2101], ["O", 0.8715, 0.7684, 0.1806], ["O", 0.6606, 0.4973, 0.8114], ["O", 0.334, 0.4008, 0.0914], ["Sc", 0.7152, 0.4481, 0.5027], ["Sc", 0.7893, 0.708, 0.5204], ["Sc", 0.4298, 0.3903, 0.3135], ["O", 0.5488, 0.009, 0.1563], ["Sc", 0.2728, 0.831, 0.1718], ["O", 0.3622, 0.6173, 0.8814], ["O", 0.1077, 0.8403, 0.2519], ["O", 0.2526, 0.1332, 0.7069], ["O", 0.5878, 0.6219, 0.001], ["Sc", 0.5843, 0.2288, 0.5008], ["O", 0.6871, 0.3186, 0.6378], ["Sc", 0.5625, 0.3604, 0.7577], ["Sc", 0.2365, 0.0058, 0.8508], ["O", 0.3888, 0.7031, 0.4383], ["O", 0.0537, 0.5881, 0.2709], ["O", 0.1331, 0.5649, 0.8321], ["O", 0.8213, 0.6635, 0.9478], ["Sc", 0.2916, 0.801, 0.5921], ["Al", 0.6869, 0.7378, 0.9788], ["O", 0.8302, 0.4452, 0.1328], ["Sc", 0.486, 0.8193, 0.3434], ["Sc", 0.9252, 0.3013, 0.1053], ["Al", 0.79, 0.8443, 0.2992], ["O", 0.9102, 0.27, 0.9267], ["O", 0.3749, 0.1377, 0.0534], ["O", 0.4221, 0.9391, 0.5558], ["Sc", 0.0604, 0.9175, 0.4268], ["Sc", 0.4781, 0.0024, 0.9892], ["O", 0.9145, 0.0306, 0.0512], ["Sc", 0.2079, 0.6043, 0.4433], ["O", 0.2776, 0.5938, 0.6109], ["O", 0.4422, 0.7475, 0.1867], ["O", 0.2419, 0.6557, 0.0928], ["Sc", 0.9585, 0.1009, 0.894], ["Sc", 0.2162, 0.7268, 0.9141], ["O", 0.0422, 0.2974, 0.7066], ["O", 0.4497, 0.4902, 0.7136], ["Al", 0.0543, 0.3615, 0.5646], ["O", 0.4465, 0.2712, 0.8627], ["O", 0.9068, 0.4633, 0.8291], ["O", 0.4164, 0.9839, 0.8199], ["Sc", 0.4711, 0.5858, 0.5535], ["Al", 0.7153, 0.9396, 0.8531], ["Sc", 0.4163, 0.1013, 0.2413], ["Al", 0.0997, 0.201, 0.3459], ["Sc", 0.0074, 0.8607, 0.7274], ["Sc", 0.4402, 0.5944, 0.1014], ["O", 0.2477, 0.3762, 0.7785], ["O", 0.0807, 0.4914, 0.4885], ["O", 0.6173, 0.8053, 0.8499], ["Sc", 0.9535, 0.6313, 0.8227], ["Sc", 0.7248, 0.0484, 0.1068], ["O", 0.7777, 0.9952, 0.2721], ["O", 0.139, 0.1518, 0.946], ["Sc", 0.5314, 0.6304, 0.8116], ["O", 0.1821, 0.0035, 0.5275], ["O", 0.4378, 0.171, 0.4085], ["O", 0.1358, 0.2454, 0.4949], ["O", 0.6419, 0.0573, 0.9318], ["Al", 0.2891, 0.5284, 0.7593], ["Sc", 0.5178, 0.9012, 0.7018], ["O", 0.5354, 0.4954, 0.2181], ["O", 0.8957, 0.3697, 0.5407], ["O", 0.2212, 0.183, 0.2475], ["Sc", 0.0791, 0.3824, 0.8662], ["O", 0.5214, 0.4237, 0.468], ["O", 0.2084, 0.8312, 0.7537], ["Sc", 0.0743, 0.1134, 0.6293], ["Sc", 0.1855, 0.5035, 0.1611], ["O", 0.8712, 0.9241, 0.8455], ["O", 0.7125, 0.3144, 0.3758], ["O", 0.7288, 0.1078, 0.4963], ["O", 0.6891, 0.9622, 0.6935], ["O", 0.8189, 0.5682, 0.4145]]}, "structure_after_r2scan": {"lattice_angstrom": [[11.099, 0.319, -0.092], [0.319, 11.481, -0.129], [-0.092, -0.129, 10.955]], "sites_fractional": [["O", 0.2715, 0.508, 0.3223], ["O", 0.9058, 0.8004, 0.4038], ["O", 0.6105, 0.3833, 0.9971], ["Sc", 0.45, 0.3175, 0.0313], ["O", 0.0799, 0.0198, 0.8013], ["Al", 0.8085, 0.0426, 0.6155], ["O", 0.3578, 0.9505, 0.2916], ["O", 0.7725, 0.2082, 0.1637], ["O", 0.9096, 0.7162, 0.6721], ["Sc", 0.9277, 0.8627, 0.022], ["O", 0.9534, 0.9662, 0.5883], ["Al", 0.9877, 0.7387, 0.2738], ["O", 0.9954, 0.0739, 0.3659], ["O", 0.0404, 0.7659, 0.9063], ["Sc", 0.937, 0.4645, 0.3289], ["O", 0.4521, 0.729, 0.6829], ["Al", 0.3549, 0.2393, 0.7499], ["Sc", 0.8225, 0.1549, 0.3422], ["Sc", 0.7784, 0.4783, 0.9626], ["Sc", 0.3482, 0.0862, 0.5255], ["Sc", 0.8553, 0.3208, 0.727], ["O", 0.1341, 0.763, 0.5154], ["O", 0.6454, 0.6062, 0.5762], ["Sc", 0.6654, 0.3618, 0.1919], ["O", 0.0766, 0.4064, 0.0664], ["O", 0.4419, 0.2164, 0.6191], ["O", 0.665, 0.8016, 0.3931], ["O", 0.2519, 0.8844, 0.0037], ["O", 0.7411, 0.8775, 0.0116], ["O", 0.8822, 0.1454, 0.7107], ["O", 0.9834, 0.2879, 0.2817], ["Sc", 0.1999, 0.2511, 0.0911], ["O", 0.5039, 0.2689, 0.1974], ["O", 0.8663, 0.7843, 0.1799], ["O", 0.6865, 0.501, 0.8095], ["O", 0.31, 0.3995, 0.1077], ["Sc", 0.7131, 0.4448, 0.5062], ["Sc", 0.785, 0.7013, 0.5213], ["Sc", 0.4182, 0.403, 0.3045], ["O", 0.5452, 0.0354, 0.1134], ["Sc", 0.2713, 0.836, 0.1774], ["O", 0.3745, 0.6094, 0.8939], ["O", 0.1055, 0.8329, 0.2617], ["O", 0.2626, 0.1232, 0.7204], ["O", 0.5953, 0.6434, 0.0016], ["Sc", 0.5803, 0.2336, 0.4998], ["O", 0.6804, 0.3191, 0.6456], ["Sc", 0.587, 0.3622, 0.7941], ["Sc", 0.2521, 0.9788, 0.8503], ["O", 0.378, 0.7066, 0.4495], ["O", 0.0376, 0.5937, 0.2689], ["O", 0.1475, 0.5592, 0.8361], ["O", 0.8364, 0.6494, 0.9565], ["Sc", 0.2918, 0.8124, 0.5861], ["Al", 0.7048, 0.7375, 0.9719], ["O", 0.8258, 0.4356, 0.1472], ["Sc", 0.4787, 0.8242, 0.3659], ["Sc", 0.9227, 0.2846, 0.0929], ["Al", 0.7816, 0.8541, 0.306], ["O", 0.8438, 0.2836, 0.9206], ["O", 0.3487, 0.1596, 0.0339], ["O", 0.4354, 0.9267, 0.5427], ["Sc", 0.0569, 0.9152, 0.436], ["Sc", 0.5028, 0.0731, 0.9412], ["O", 0.9162, 0.0335, 0.0542], ["Sc", 0.1868, 0.5951, 0.463], ["O", 0.2792, 0.5631, 0.6168], ["O", 0.4418, 0.754, 0.2006], ["O", 0.2476, 0.6643, 0.0965], ["Sc", 0.9367, 0.1051, 0.8906], ["Sc", 0.2197, 0.7204, 0.9171], ["O", 0.0524, 0.2976, 0.7095], ["O", 0.4658, 0.4811, 0.7281], ["Al", 0.0452, 0.3521, 0.5581], ["O", 0.4763, 0.2355, 0.8594], ["O", 0.9276, 0.4611, 0.8322], ["O", 0.4367, 0.964, 0.8198], ["Sc", 0.4615, 0.5777, 0.5571], ["Al", 0.7294, 0.929, 0.8427], ["Sc", 0.4129, 0.1034, 0.2234], ["Al", 0.0925, 0.1867, 0.3459], ["Sc", 0.0185, 0.857, 0.7266], ["Sc", 0.4478, 0.6149, 0.098], ["O", 0.2745, 0.365, 0.8089], ["O", 0.0703, 0.4714, 0.4721], ["O", 0.6486, 0.7896, 0.825], ["Sc", 0.9597, 0.6279, 0.8207], ["Sc", 0.7267, 0.0483, 0.0987], ["O", 0.7631, 0.9996, 0.2723], ["O", 0.07, 0.2058, 0.9749], ["Sc", 0.5443, 0.628, 0.8121], ["O", 0.1937, 0.9881, 0.5358], ["O", 0.453, 0.153, 0.397], ["O", 0.1293, 0.2277, 0.4979], ["O", 0.6788, 0.0667, 0.9077], ["Al", 0.3034, 0.5143, 0.7723], ["Sc", 0.5349, 0.8793, 0.6917], ["O", 0.525, 0.4972, 0.2116], ["O", 0.8861, 0.3666, 0.5485], ["O", 0.2202, 0.1797, 0.2533], ["Sc", 0.0931, 0.3864, 0.8721], ["O", 0.513, 0.4207, 0.4656], ["O", 0.216, 0.8284, 0.7579], ["Sc", 0.086, 0.1126, 0.6467], ["Sc", 0.1788, 0.5234, 0.1619], ["O", 0.8859, 0.9265, 0.8407], ["O", 0.7078, 0.3162, 0.3708], ["O", 0.7342, 0.1166, 0.4962], ["O", 0.6999, 0.9557, 0.6804], ["O", 0.8141, 0.5604, 0.415]]}, "run_times": ["r²SCAN and HSE06 on the channel's crystal in our DFT code (8 atoms): 44 s on 16 vCPUs (Intel Xeon).", "melt and quench of the insulator on the channel with PET-MAD, 10 runs (239 atoms): 478 to 1,425 s each on 16 vCPUs (AMD EPYC, Intel Xeon).", "r²SCAN relaxation of the stack in our DFT code, 10 runs (239 atoms): 214 to 675 s each on 16 vCPUs (AMD EPYC, Intel Xeon).", "melt, quench and vibrations of the glass with PET-MAD, on its energy's gradient, 6 runs (110 atoms): 2,398 to 2,670 s each on 4 vCPUs (Intel Xeon).", "r²SCAN relaxation of the glass in our DFT code, 6 runs (110 atoms): 68 to 309 s each on 16 vCPUs (AMD EPYC, Intel Xeon).", "levels of the glass in our DFT code, once with HSE06 and twice with dielectric-dependent PBE0, 6 runs (110 atoms): 219 to 771 s each on 16 vCPUs (AMD EPYC, Intel Xeon)."]}